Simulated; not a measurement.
{"material": "amorphous SiO₂/largely crystalline HfO₂ with an oxide layer of 75% Sn and 25% Ag", "family": "dipole layers between amorphous silica and largely crystalline hafnia", "design": {"dopant": "Sn", "codopant": "Ag", "share": 25}, "added_cations_1e14_per_cm2": {"Ag": 1.81, "Sn": 5.44}, "method": "Learned potentials made this structure. NEP89 quenched the two films, and PET-MAD relaxed them, and then, with every mass set to 25 u, melted the middle of the stack at 5000 K, held it at 3200 K for 4.5 ps, cooled it to 1400 K in 9 ps and then to 100 K, and relaxed it. r²SCAN at 500 eV (PAW, Γ point, dipole correction) then relaxed it for up to 12 steps, towards 0.12 eV/Å. Atoms tagged 0 stayed where the potentials put them, and those tagged 2 moved as one body. The undoped stacks' and crystalline oxides' values were calculated beforehand in the DFT code, with the same PAW files. A threshold shift is the vacuum step of a blank, which is the same stack with a layer of HfO₂, less this stack's.", "check_against_measurements": "This method missed its check: for six elements, differences between mean shifts were 0.32 V off, where 0.25 was allowed and predicting no change gives 0.44. That supports a large change's direction, and not its size. The other quantities are unchecked. No measured shift was compared for Ag. No measured shift was compared for Sn.", "limits": "There is no silicon channel, gate metal or fixed charge, and the layer was put at the interface by hand. The potentials have no explicit long-range electrostatics. PET-MAD's energies favour large dipoles more than r²SCAN's do, so it probably exaggerates differences between layers. The slab's free faces can set its gap. The melt's height is fixed by an assumed volume for each oxide, which the added thickness mostly repeats.", "note": "This is one small glass. Its step scatters from glass to glass by 0.6 to 1.2 V, depending on the layer, so only the mean of many is a prediction. A state's shares are as the DFT code divides it among the atoms, and another division would give other shares.", "zero_of_the_shifts": "The blank only adds HfO₂ to HfO₂, which should shift nothing, yet its vacuum step lies 0.26 ± 0.05 V from that of the stack with no layer, for an unknown cause. So the zero of these shifts is unsure by about that much, and those from the blank were mostly more negative than the measured ones. This layer's mean shift is negative from the blank and positive from the stack with no layer, so the calculation doesn't show which way it moves a threshold.", "threshold_shift_of_all_cells_V": {"mean": -0.268, "standard_error": 0.071, "cells": 116, "mean_from_the_stack_with_no_layer": 0.018}, "r2SCAN": {"vacuum_step_hafnia_less_silica_eV": -1.303, "slab_gap_eV": 2.272, "highest_filled_state_shares": {"Si": 0.02, "O": 0.41, "Hf": 0.0, "Sn": 0.0, "Ag": 0.57}, "lowest_empty_state_shares": {"Si": 0.05, "O": 0.56, "Hf": 0.03, "Sn": 0.33, "Ag": 0.03}, "threshold_shift_V": -0.116, "largest_force_left_eV_per_angstrom": 0.092, "dopants": {"Ag": {"effective_coordination_number": 3.17, "oxygen_bond_angstrom": 2.304, "share_of_its_oxygens_on_Si": 0.67, "share_of_its_oxygens_on_Hf": 0.5}, "Sn": {"effective_coordination_number": 4.97, "oxygen_bond_angstrom": 2.026, "share_of_its_oxygens_on_Si": 0.52, "share_of_its_oxygens_on_Hf": 0.59}}, "Si_O_Si_bridges": 38, "oxygens_on_one_Si": 20, "O_O_bonds": 0}, "structure_from_the_learned_potentials": {"cell_angstrom": [10.5, 10.5, 29.0], "elements": "Si O O Si Si Si Si O O Si Si O Si O O O O O O Si O O Si O O O O Si O Si O Si O O O O O O Si O O O Si O Si O Si Si O Si O Si Si O O Si O O O O O O O Si O Si O O O O O O O O O Hf Hf Hf O O O Hf O Hf O Hf O Hf Hf Hf O O O Hf O O Hf Hf O O Hf Hf O O O Hf O O Hf O O Hf O O O O O Hf Hf O O Hf O O Hf O O Hf Hf O O O O O O O O O O O Hf O O O O O O O Sn O Ag Sn O Sn Sn O O Sn O O Ag O Sn O O", "tags": "000110000011010101110110011001011111011101001111100011011110010010101010121212222212222122112112112121211122111211212122112212222111211211211122111111111111111111111", "positions_angstrom": [[0.76, 0.581, 5.848], [4.452, 4.374, 8.014], [8.65, 3.185, 6.737], [3.02, 2.111, 14.019], [9.576, 4.276, 10.582], [4.683, 7.5, 6.547], [5.706, 1.906, 5.94], [0.191, 9.733, 6.554], [2.17, 0.05, 5.195], [8.631, 1.666, 6.148], [5.869, 8.425, 9.842], [4.481, 7.641, 10.252], [9.533, 9.768, 7.697], [8.093, 4.674, 11.204], [4.379, 6.017, 5.934], [3.726, 3.965, 10.504], [1.183, 1.844, 6.773], [2.089, 1.583, 10.971], [9.879, 2.751, 11.002], [7.807, 1.304, 13.435], [5.341, 3.475, 5.675], [5.599, 9.824, 9.011], [7.231, 4.355, 12.55], [3.704, 10.429, 7.45], [3.813, 7.754, 7.903], [4.224, 10.438, 11.821], [0.19, 5.229, 11.326], [9.352, 4.511, 7.34], [2.787, 3.875, 6.037], [3.655, 2.791, 16.59], [4.206, 8.718, 5.557], [8.133, 4.97, 15.394], [10.23, 9.788, 9.155], [7.743, 5.301, 13.801], [0.458, 6.844, 13.569], [6.616, 0.541, 12.677], [7.197, 1.58, 5.397], [6.425, 8.884, 11.299], [3.202, 4.411, 9.068], [5.67, 4.795, 12.445], [8.646, 0.603, 7.39], [3.86, 2.38, 12.611], [1.56, 3.396, 6.984], [2.054, 3.38, 8.529], [3.148, 7.427, 9.339], [1.373, 2.13, 13.812], [1.216, 5.867, 12.416], [3.63, 1.348, 11.253], [1.928, 8.44, 9.712], [7.62, 7.162, 7.696], [9.89, 1.242, 5.154], [4.726, 0.668, 8.48], [5.62, 9.788, 12.409], [3.242, 0.68, 14.758], [8.622, 8.436, 7.693], [0.533, 9.006, 10.322], [6.924, 7.319, 9.2], [4.307, 1.504, 9.782], [7.562, 2.848, 13.013], [9.582, 4.357, 8.936], [0.354, 4.46, 6.705], [10.226, 7.948, 11.249], [4.675, 0.869, 5.22], [4.265, 4.461, 6.389], [0.639, 10.111, 11.548], [3.661, 10.243, 5.825], [2.587, 5.911, 9.166], [8.454, 5.859, 7.112], [2.167, 10.05, 17.8], [5.608, 1.663, 7.557], [9.105, 3.659, 15.321], [6.298, 7.531, 6.809], [9.777, 9.75, 17.908], [6.592, 1.547, 23.843], [4.932, 8.349, 20.255], [5.154, 1.546, 22.318], [1.674, 10.463, 15.846], [10.409, 5.041, 22.313], [6.266, 10.294, 22.031], [9.036, 5.04, 23.782], [3.74, 6.801, 21.838], [10.404, 1.545, 22.315], [10.04, 1.563, 20.22], [5.151, 8.547, 22.323], [3.738, 10.299, 21.835], [7.739, 10.294, 23.416], [8.998, 3.285, 21.83], [0.984, 8.465, 18.444], [7.742, 6.793, 23.416], [7.742, 3.29, 23.414], [1.03, 4.916, 16.409], [10.238, 8.522, 20.184], [3.78, 8.551, 23.795], [0.82, 5.159, 18.604], [6.816, 4.904, 16.303], [8.992, 6.795, 21.831], [3.31, 10.419, 19.675], [9.076, 10.295, 19.744], [1.34, 8.546, 23.843], [10.108, 5.06, 20.204], [2.489, 6.795, 23.42], [8.683, 3.162, 19.654], [6.275, 3.294, 22.022], [7.696, 5.053, 19.698], [2.41, 1.688, 19.637], [3.54, 3.287, 19.782], [1.025, 3.293, 22.022], [6.597, 5.041, 23.843], [10.137, 8.985, 13.065], [10.38, 0.99, 15.994], [1.997, 4.64, 13.234], [2.491, 3.293, 23.417], [7.726, 1.048, 15.031], [7.089, 10.078, 17.343], [1.018, 6.795, 22.03], [2.404, 8.616, 19.932], [1.016, 10.296, 22.029], [8.722, 6.852, 19.7], [2.487, 10.296, 23.419], [9.032, 8.545, 23.786], [7.34, 6.946, 18.158], [3.568, 6.779, 19.706], [3.782, 1.546, 23.792], [3.747, 3.292, 21.834], [6.214, 5.189, 18.245], [6.267, 6.796, 22.032], [1.345, 5.043, 23.843], [10.403, 8.546, 22.315], [5.158, 5.043, 22.319], [5.382, 8.918, 13.729], [10.08, 3.454, 18.125], [7.697, 8.738, 19.877], [8.988, 10.296, 21.829], [4.92, 5.039, 20.075], [4.936, 1.666, 20.07], [6.592, 8.544, 23.846], [3.957, 3.86, 17.781], [4.858, 6.888, 18.126], [1.339, 1.549, 23.844], [7.689, 1.225, 19.546], [8.729, 10.189, 16.117], [2.315, 4.887, 19.908], [3.786, 5.044, 23.788], [9.032, 1.54, 23.788], [4.883, 10.129, 18.436], [8.893, 8.88, 14.666], [4.812, 1.674, 16.804], [2.101, 6.749, 18.262], [0.464, 1.554, 12.071], [1.04, 8.331, 16.3], [6.713, 7.274, 13.86], [0.206, 2.982, 16.245], [6.896, 3.182, 18.379], [6.125, 8.519, 18.6], [0.349, 6.644, 15.612], [1.065, 9.653, 14.12], [3.657, 3.266, 15.01], [6.084, 1.323, 18.342], [2.602, 6.516, 11.812], [8.964, 6.298, 15.794], [5.338, 10.246, 15.485], [10.121, 6.772, 18.222], [3.739, 4.831, 12.228], [9.28, 0.678, 12.938], [2.08, 2.195, 16.684]]}, "structure_after_r2SCAN": {"cell_angstrom": [10.5, 10.5, 29.0], "elements": "Si O O Si Si Si Si O O Si Si O Si O O O O O O Si O O Si O O O O Si O Si O Si O O O O O O Si O O O Si O Si O Si Si O Si O Si Si O O Si O O O O O O O Si O Si O O O O O O O O O Hf Hf Hf O O O Hf O Hf O Hf O Hf Hf Hf O O O Hf O O Hf Hf O O Hf Hf O O O Hf O O Hf O O Hf O O O O O Hf Hf O O Hf O O Hf O O Hf Hf O O O O O O O O O O O Hf O O O O O O O Sn O Ag Sn O Sn Sn O O Sn O O Ag O Sn O O", "tags": "000110000011010101110110011001011111011101001111100011011110010010101010121212222212222122112112112121211122111211212122112212222111211211211122111111111111111111111", "positions_angstrom": [[0.76, 0.581, 5.848], [4.452, 4.374, 8.014], [8.65, 3.185, 6.737], [3.135, 1.985, 13.97], [9.61, 4.168, 10.561], [4.683, 7.5, 6.547], [5.706, 1.906, 5.94], [0.191, 9.733, 6.554], [2.17, 0.05, 5.195], [8.631, 1.666, 6.148], [5.887, 8.428, 9.832], [4.502, 7.642, 10.253], [9.533, 9.768, 7.697], [8.112, 4.503, 11.154], [4.379, 6.017, 5.934], [3.739, 3.935, 10.482], [1.183, 1.844, 6.773], [2.101, 1.44, 11.042], [9.958, 2.643, 10.953], [7.837, 1.213, 13.523], [5.341, 3.475, 5.675], [5.607, 9.825, 9.004], [7.264, 4.229, 12.51], [3.704, 10.429, 7.45], [3.813, 7.754, 7.903], [4.295, 10.353, 11.802], [0.225, 5.109, 11.319], [9.352, 4.511, 7.34], [2.787, 3.875, 6.037], [3.938, 2.51, 16.483], [4.206, 8.718, 5.557], [8.375, 4.746, 15.224], [10.238, 9.781, 9.146], [7.881, 5.177, 13.695], [0.524, 6.726, 13.506], [6.631, 0.352, 12.904], [7.197, 1.58, 5.397], [6.489, 8.876, 11.273], [3.203, 4.408, 9.062], [5.724, 4.749, 12.434], [8.646, 0.603, 7.39], [3.92, 2.299, 12.552], [1.56, 3.396, 6.984], [2.054, 3.38, 8.529], [3.169, 7.417, 9.342], [1.456, 2.108, 13.862], [1.276, 5.755, 12.367], [3.66, 1.242, 11.253], [1.962, 8.446, 9.694], [7.62, 7.162, 7.696], [9.89, 1.242, 5.154], [4.726, 0.668, 8.48], [5.647, 9.66, 12.434], [3.33, 0.502, 14.583], [8.622, 8.436, 7.693], [0.535, 8.95, 10.278], [6.929, 7.31, 9.193], [4.285, 1.477, 9.781], [7.491, 2.714, 13.017], [9.582, 4.357, 8.936], [0.354, 4.46, 6.705], [10.254, 7.824, 11.139], [4.675, 0.869, 5.22], [4.265, 4.461, 6.389], [0.597, 10.004, 11.547], [3.661, 10.243, 5.825], [2.593, 5.908, 9.157], [8.454, 5.859, 7.112], [2.443, 9.76, 17.693], [5.608, 1.663, 7.557], [9.424, 3.512, 15.01], [6.298, 7.531, 6.809], [10.081, 9.411, 17.697], [6.917, 1.185, 23.654], [5.246, 8.009, 20.07], [5.478, 1.184, 22.128], [1.876, 10.224, 15.774], [10.734, 4.679, 22.124], [6.591, 9.933, 21.842], [9.361, 4.678, 23.592], [4.065, 6.439, 21.649], [10.729, 1.183, 22.125], [10.354, 1.203, 20.014], [5.476, 8.185, 22.134], [4.063, 9.937, 21.646], [8.064, 9.932, 23.226], [9.323, 2.924, 21.641], [1.311, 8.128, 18.285], [8.067, 6.431, 23.227], [8.067, 2.928, 23.224], [1.314, 4.656, 16.207], [10.554, 8.165, 19.986], [4.105, 8.189, 23.606], [1.126, 4.799, 18.411], [7.093, 4.55, 16.154], [9.317, 6.434, 21.642], [3.634, 10.059, 19.505], [9.378, 9.938, 19.551], [1.665, 8.184, 23.653], [10.437, 4.736, 20.006], [2.814, 6.434, 23.231], [9.004, 2.787, 19.438], [6.6, 2.932, 21.833], [8.025, 4.678, 19.51], [2.73, 1.327, 19.516], [3.85, 2.919, 19.624], [1.35, 2.931, 21.833], [6.922, 4.68, 23.654], [10.206, 8.754, 13.011], [10.618, 0.787, 15.942], [2.082, 4.56, 13.218], [2.816, 2.931, 23.228], [7.893, 0.972, 15.123], [7.38, 9.756, 17.214], [1.343, 6.433, 21.84], [2.729, 8.255, 19.762], [1.341, 9.934, 21.84], [9.041, 6.486, 19.506], [2.812, 9.935, 23.23], [9.357, 8.183, 23.597], [7.629, 6.575, 18.008], [3.875, 6.412, 19.525], [4.107, 1.184, 23.603], [4.072, 2.93, 21.645], [6.507, 4.801, 18.089], [6.592, 6.434, 21.843], [1.67, 4.681, 23.654], [10.728, 8.184, 22.126], [5.483, 4.681, 22.13], [5.316, 8.661, 13.644], [10.341, 3.159, 17.872], [8.01, 8.378, 19.688], [9.313, 9.934, 21.64], [5.241, 4.686, 19.92], [5.256, 1.281, 19.876], [6.917, 8.183, 23.656], [4.359, 3.553, 17.656], [5.156, 6.528, 17.953], [1.664, 1.187, 23.655], [7.999, 0.87, 19.352], [8.954, 10.001, 15.989], [2.63, 4.508, 19.702], [4.11, 4.682, 23.598], [9.357, 1.178, 23.599], [5.166, 9.752, 18.21], [8.886, 8.713, 14.524], [5.049, 1.336, 16.647], [2.401, 6.4, 18.103], [0.46, 1.446, 12.106], [1.404, 8.034, 16.142], [6.814, 7.146, 13.88], [0.498, 2.76, 15.945], [7.219, 2.806, 18.183], [6.427, 8.149, 18.426], [0.546, 6.392, 15.557], [1.064, 9.526, 14.093], [3.886, 3.073, 14.941], [6.381, 0.968, 18.147], [2.649, 6.429, 11.772], [9.153, 6.096, 15.66], [5.382, 9.81, 15.495], [10.432, 6.431, 17.988], [3.806, 4.772, 12.204], [9.301, 0.64, 12.969], [2.354, 1.987, 16.619]]}, "run_times": ["melt and quench of 2 cells with the learned potential PET-MAD, 64 runs (165 atoms): 2,189 to 5,012 s each on 4 vCPUs (AMD EPYC, Intel Xeon).", "r²SCAN relaxation, 127 runs (165 atoms): 136 to 1,533 s each on 16 vCPUs (AMD EPYC, Intel Xeon).", "HSE06 single point, 4 runs (165 atoms): 758 to 1,166 s each on 16 vCPUs (Intel Xeon)."]}